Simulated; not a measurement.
{"property": "formation energy and charge levels of a defect in a 2D semiconductor or insulator", "host": "monolayer phosphorene (black phosphorus)", "formula": "P", "defect": "an adatom of K", "symbol": "K_ad", "series": ["Adatoms on monolayer phosphorene, with what is put in changing", "Monolayers with K as an adatom, with the host changing"], "method": "Plane-wave PAW DFT in our DFT code, on a free-standing monolayer that repeats only in its plane, with no symmetry and no vibrations. r²SCAN+rVV10 made 64 rough relaxations in a cell of 48 sites at one k-point, from different sites, remade bonds, random moves and net spins, and from the lowest neutral shapes among 120 relaxations in the learned potential PET-MAD and in another. r²SCAN+rVV10 relaxed the lowest few at each charge in the main cell of 144 sites at Γ, and HSE06, which has no dispersion here, relaxed the lowest few of those, and each charge's shape at the next. r²SCAN+rVV10 also tried HSE06's lowest. rev-vdW-DF2 relaxed only r²SCAN+rVV10's lowest, or failing that HSE06's. Each of these three functionals has its own lattice, which is held. Forces were brought under 0.025 eV/Å. The charges from −2 to +2 were tried. The screened hybrid is a single point on HSE06's structure. It is r²SCAN with a share of exact exchange that follows the sheet's calculated screening, from 7% at short range to 100% at long range. Spin–orbit coupling is only in the values that name it, which are single points with any moment along the normal. Each listed charge's lowest state in the main cell was tested by our DFT code's search for lower electronic states. A charged cell is corrected to a lone defect by our own form of the dielectric-slab correction (after Komsa and others, Phys. Rev. X 4, 031044), with r²SCAN+rVV10's static polarisabilities and the far atoms' potentials. The large cell has 256 sites.", "lab_check_and_known_error": "This kind missed its lab check for levels, sites and ionisation energies, and passed it for the type of doping. The levels were measured by tunnelling in Mo and W dichalcogenides on substrates, while these sheets are free, and are themselves uncertain by 0.1 to 0.35 eV. With spin–orbit shifts added, HSE06's one-electron levels missed 21 measured depths by 0.30 eV on average (14% of the gap, against a mark of 10%), mostly by being shallower, and ordered 87% of clearly different pairs rightly. Its charge transition levels missed 12 by 0.29 eV (15%), the screened hybrid's by 0.27 (14%), and both ordered only 55% rightly. HSE06 had the measured type of doping in 24 of 26 cases, and the site, shape or spin in 10 of 14, some of them measured on thicker crystals, and two hosts' ionisation energies missed by 3% on average. Before doubtful measurements were set aside those were 25 of 29, 10 of 15 and, for three hosts, 6%. No formation energy was checked against a measurement. In r²SCAN+rVV10, and mostly in Mo and W dichalcogenides, a cell about twice as large moved formation energies and levels by 0.02 eV on average (under 1% of the mean energy or gap), though a shallow carrier's can move by 0.2. In that functional VASP repeated 49 formation energies to 0.02 eV on average (0.7% of their mean size), and 99 levels to under 0.01 eV (0.3% of the gap). In 59 cases from across this kind, a search with three times the starts found an HSE06 state that was over 0.1 eV lower (4% of a typical gap) at 10 of 195 charges, by up to 0.85 eV, though at none in a Mo or W dichalcogenide.", "definitions": "A defect counts as named while its guests stay near their sites and no other atom leaves its own by most of a bond. Other defects of the same atoms, such as swaps, weren't searched in full. Charge transition levels are thermodynamic, between the lowest shapes and spins found at each charge, and include the weakly screened energy of charging a sheet in vacuum. Of the band gaps, only the screened hybrid's and G₀W₀'s have that energy too, so a level just beyond another method's edge (a negative depth) can be inside a free sheet's gap. The screened hybrid's depths can be a few tenths of an eV too large, as its gap is mostly wider than G₀W₀'s and lacks spin–orbit coupling. A substrate or a dielectric would narrow the gap, and make donors and acceptors shallower. A carrier spreads over the cell if its mean weight on the outer half of the atoms is over 60% of that on all. A charge that is only such a carrier isn't counted, and a method that doesn't hold a charge has no value for its levels. A defect that is positive at mid-gap acts as a donor, and one that is negative as an acceptor, while a neutral one may still be a deep trap. There two charges are given where a level lies within 0.1 eV, and a neutral defect's spread carrier counts as given up. The screening length is 2π times the in-plane polarisability. One-electron levels are Kohn–Sham eigenvalues above that method's valence band, aligned by the far atoms with no charge correction. They're among the ten bands on either side of the last filled one, less those that spread over the cell. Without spin or spin–orbit coupling each holds two electrons. HSE06's solid reservoirs have r²SCAN+rVV10's cells, which are scaled to its own minimum unless they hold layers, chains or molecules. In a limit that is rich in one of the host's elements, the monolayer sets the other's, and no further compound is considered. A method in which the monolayer is unstable against its elements has no such limits. Heights count from the bent sheet, and nearest atoms are in Å from the defect's middle, with z along the normal. Moments are Hirshfeld's. A small v is a vacancy.", "notes": ["At the charge +2, r²SCAN+rVV10 didn't hold a further hole at the defect.", "At the charge -2, r²SCAN+rVV10 didn't hold a further electron at the defect.", "In the screened hybrid the charge -1 is stable over less than 0.15 eV, which is within the method's error."], "host_values": {"lattice_constants_Å": {"HSE06": [3.284, 4.583], "r²SCAN+rVV10": [3.288, 4.587], "rev-vdW-DF2": [3.309, 4.541]}, "bonds_in_HSE06_Å": {"P–P": [2.2, 2.23]}, "band_gap_eV": {"HSE06": 1.6, "screened hybrid": 2.15, "r²SCAN+rVV10": 1.03, "rev-vdW-DF2": 0.78, "r²SCAN+rVV10 with spin–orbit coupling": 1.03, "G₀W₀ from r²SCAN, on HSE06's structure": 2.18}, "valence_band_from_the_vacuum_eV": {"HSE06": -5.46, "screened hybrid": -5.76, "r²SCAN+rVV10": -5.2, "rev-vdW-DF2": -5.16, "r²SCAN+rVV10 with spin–orbit coupling": -5.2}, "static_screening_length_in_r²SCAN+rVV10_Å": 32.4}, "formation_energy_when_neutral_eV": {"caution": "Some of these results are doubtful; see the notes after them.", "from bcc K": {"HSE06": -0.68, "r²SCAN+rVV10": -1.1, "rev-vdW-DF2": -1.06, "r²SCAN+rVV10 in the large cell": -1.07}, "notes_on_the_results": {"caution": ["The defect overlaps its images, so this value depends on the cell's size. In r²SCAN+rVV10 it moves by +0.21 eV from Γ to the zone's boundary. In r²SCAN+rVV10 and rev-vdW-DF2 a carrier spreads over the cell, unlike in HSE06."]}}, "energy_released_as_the_free_neutral_atom_joins_the_sheet_eV": {"HSE06": 1.52, "r²SCAN+rVV10": 2.01, "rev-vdW-DF2": 1.89, "r²SCAN+rVV10 in the large cell": 1.98}, "charge_with_the_Fermi_level_at_mid_gap": {"HSE06": "+1", "screened hybrid": "+1", "r²SCAN+rVV10": "+1", "rev-vdW-DF2": "+1"}, "charges_stable_within_the_gap": {"HSE06": [1, 0], "screened hybrid": [1, 0, -1]}, "charge_transition_levels": [{"transition": "(+1/0)", "caution": "Some of these results are doubtful; see the notes after them.", "from_the_vacuum_eV": {"HSE06": -4.37, "screened hybrid": -4.46, "r²SCAN+rVV10": -4.61, "rev-vdW-DF2": -4.8, "r²SCAN+rVV10 with spin–orbit coupling": -4.61, "r²SCAN+rVV10 in the large cell": -4.57}, "above_the_valence_band_eV": {"HSE06": 1.09, "screened hybrid": 1.3, "r²SCAN+rVV10": 0.59, "rev-vdW-DF2": 0.35, "r²SCAN+rVV10 with spin–orbit coupling": 0.59, "r²SCAN+rVV10 in the large cell": 0.63}, "below_the_conduction_band_eV": {"HSE06": 0.5, "screened hybrid": 0.85, "r²SCAN+rVV10": 0.45, "rev-vdW-DF2": 0.43, "r²SCAN+rVV10 with spin–orbit coupling": 0.45, "r²SCAN+rVV10 in the large cell": 0.4}, "notes_on_the_results": {"caution": ["The defect overlaps its images, so this value depends on the cell's size. In r²SCAN+rVV10 it moves by +0.21 eV from Γ to the zone's boundary. In r²SCAN+rVV10, rev-vdW-DF2 and r²SCAN+rVV10 with spin–orbit coupling a carrier spreads over the cell, unlike in HSE06."]}}, {"transition": "(0/-1)", "caution": "Some of these results are doubtful; see the notes after them.", "from_the_vacuum_eV": {"HSE06": -3.65, "screened hybrid": -3.74}, "above_the_valence_band_eV": {"HSE06": 1.81, "screened hybrid": 2.01}, "below_the_conduction_band_eV": {"HSE06": -0.22, "screened hybrid": 0.14}, "notes_on_the_results": {"caution": ["The defect overlaps its images, so this value depends on the cell's size."]}}], "agreement_of_the_methods": "HSE06, r²SCAN+rVV10 and rev-vdW-DF2 agree on the sign of the formation energy from the elements, and span 0.42 eV, or 38% of the largest. HSE06, screened hybrid, r²SCAN+rVV10 and rev-vdW-DF2 agree on its charge at mid-gap. From the vacuum, the 4 functionals' (+1/0) levels span 0.43 eV, or 27% of HSE06's gap. From the vacuum, the 2 functionals' (0/-1) levels span 0.09 eV, or 6% of HSE06's gap.", "states": [{"charge": 1, "method": "HSE06", "net_spin_μB": 0, "structure": "One K lies 2.64 Å beyond the sheet's outer plane of atoms, in a hollow, with 3 P at 3.28 and 3.38 (×2) Å.", "Bader_charges_e": ["K +0.90"], "one_electron_levels_in_the_gap_eV": {"HSE06": ["1.47: empty, 98% on P"], "r²SCAN+rVV10 with spin–orbit coupling": []}, "charge_correction_eV": 0.78, "nearest_atoms": ["K 0.00 0.00 3.70", "P 0.00 1.92 1.04", "P 1.63 -1.31 1.05", "P -1.63 -1.31 1.05", "P 0.00 -2.78 1.04"]}, {"charge": 0, "method": "HSE06", "net_spin_μB": 1, "structure": "One K lies 2.57 Å beyond the sheet's outer plane of atoms, in a hollow, with 3 P at 3.22 and 3.31 (×2) Å. The sheet bends by 0.1 Å across the cell.", "Bader_charges_e": ["K +0.87"], "one_electron_levels_in_the_gap_eV": {"HSE06": ["1.35: up, filled, 96% on P"], "r²SCAN+rVV10 with spin–orbit coupling": []}, "nearest_atoms": ["K 0.00 0.00 3.48", "P 0.00 -1.90 0.89", "P 1.62 1.27 0.90", "P -1.62 1.27 0.90", "P 0.00 2.75 0.91"]}, {"charge": -1, "method": "HSE06", "net_spin_μB": 0, "structure": "One K lies 2.53 Å beyond the sheet's outer plane of atoms, in a hollow, with 3 P at 3.17 and 3.26 (×2) Å.", "Bader_charges_e": ["K +0.84"], "one_electron_levels_in_the_gap_eV": {"HSE06": ["1.35: filled, 97% on P"]}, "charge_correction_eV": 0.4, "nearest_atoms": ["K 0.00 0.00 3.53", "P -0.01 1.91 0.99", "P 1.61 -1.26 0.99", "P -1.62 -1.26 0.99", "P -0.01 -2.74 1.00"]}], "run_times": ["r²SCAN+rVV10 single point in our DFT code (48 atoms): 12 s on 4 vCPUs (AMD EPYC).", "r²SCAN+rVV10 rough relaxations of the search, up to eight in turn, in our DFT code, 15 runs (49 atoms): 24 to 11,124 s each on 4 vCPUs (AMD EPYC, Intel Xeon).", "relaxations with a learned potential, and not DFT (49 atoms): 12 s on one shared H100.", "relaxations with the learned potential PET-MAD, and not DFT (49 atoms): 70 s on 16 vCPUs (Intel Xeon).", "r²SCAN+rVV10 single point in our DFT code, 4 runs (144 to 145 atoms): 31 to 58 s each on 16 vCPUs (AMD EPYC).", "r²SCAN+rVV10 relaxation in our DFT code, 10 runs (145 atoms): 51 to 2,202 s each on 16 vCPUs (AMD EPYC, AMD EPYC 9755, Intel Xeon).", "HSE06 single point in our DFT code (144 atoms): 13 s on one H200.", "HSE06 relaxation in our DFT code (145 atoms): 17 s on one H100.", "HSE06 relaxation in our DFT code, 3 runs (145 atoms): 17 to 21 s each on one H200.", "HSE06 search for a lower electronic state in our DFT code, 3 runs (145 atoms): 27 to 35 s each on one H200.", "r²SCAN+rVV10 search for a lower electronic state in our DFT code, 2 runs (145 atoms): 87 to 115 s each on 16 vCPUs (AMD EPYC).", "screened hybrid single point in our DFT code (144 atoms): 35 s on one H200.", "screened hybrid single point with a search for a lower electronic state in our DFT code, 3 runs (145 atoms): 38 to 85 s each on one H200.", "rev-vdW-DF2 single point in our DFT code (144 atoms): 20 s on 16 vCPUs (AMD EPYC).", "rev-vdW-DF2 relaxation with a search for a lower electronic state in our DFT code, 3 runs (145 atoms): 56 to 117 s each on 16 vCPUs (AMD EPYC).", "r²SCAN+rVV10 spin–orbit single point in our DFT code (144 atoms): 10 s on one H100.", "r²SCAN+rVV10 spin–orbit single point with a search for a lower electronic state in our DFT code, 2 runs (145 atoms): 10 to 23 s each on one H200.", "r²SCAN+rVV10 single point in our DFT code (256 atoms): 11 s on one H200.", "r²SCAN+rVV10 relaxation in our DFT code, 2 runs (257 atoms): 18 to 28 s each on one H200."]}